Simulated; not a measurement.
{"formula": "In4Sb3P", "space_group": "Pmm2", "property": "Mössbauer parameters", "of": {"nucleus": "121Sb"}, "method": {"name": "r²SCAN+rVV10", "program": "dft", "known_error": "In our tests its isomer shifts missed 16 measured ones by 0.5 mm/s on average, and its quadrupole couplings missed 83 measured ones of various elements, three of them Sb's, by 10% in the median."}, "notes": ["The parameters are for atoms at rest. Velocities are for the γ ray of 37.13 keV. The coupling is eQVzz, for the ground level's tabulated quadrupole moment Q of −543 mb (Stone, IAEA, INDC(NDS)-0833, 2021). A site's number counts its element's sites in the structure's order.", "The isomer shift is against InSb, from the density at the nucleus by a straight line that is fitted to the measured shifts of 16 sites. In our tests that line put InSb itself at +0.47 mm/s, and not at zero. How well it ranks similar crystals hasn't been tested.", "Spin–orbit coupling is left out, which can move the gradients at and beside In and Sb. In our tests it moved some heavy elements' by next to nothing, and Bi's in Bi₂Se₃ by over half."], "caution": "The crystal's structure or ground state is in some doubt; see the notes after the results.", "structure": {"cell": {"a": 4.493, "b": 9.01, "c": 6.352}, "sites": [["In", "1a", 0, 0, 0], ["In", "1b", 0, 0.5, 0.047], ["In", "2h", 0.5, 0.2686, 0.4993], ["Sb", "1c", 0.5, 0, 0.264], ["Sb", "2g", 0, 0.261, 0.7627], ["P", "1d", 0.5, 0.5, 0.2613]], "relaxed_in": "r²SCAN+rVV10", "starting_structure": "a calculated one, made by putting other elements into a structure from the Materials Project or the Crystallography Open Database and relaxing it with the learned potential PET-OMat"}, "values": {"sites": {"Sb1": {"isomer_shift_mm_per_s": 0.46, "quadrupole_coupling_mm_per_s": -1.69, "Vzz_1e21_V_per_m2": 3.85, "asymmetry": 0.62, "Vzz_axis": "along b"}, "Sb2": {"isomer_shift_mm_per_s": 0.54, "quadrupole_coupling_mm_per_s": -1.18, "Vzz_1e21_V_per_m2": 2.69, "asymmetry": 0.35, "Vzz_axis": "along c"}}, "mean_isomer_shift_mm_per_s": 0.52}, "ground_state": {"method": "r²SCAN+rVV10", "program": "dft", "energy_above_hull_meV_per_atom": 25, "magnetic_order": "none"}, "notes_on_the_results": {"notes": ["By Löwdin's projections, Sb1's valence shell holds 1.47 s and 3.52 p electrons, of which the p orbital along the axis of Vzz holds 1.16 electrons, and the two across it 1.18 each on average; Sb2's valence shell holds 1.46 s and 3.54 p electrons, of which the p orbital along the axis of Vzz holds 1.17 electrons, and the two across it 1.18 each on average. These counts move charge from anions to cations, so they compare only between sites with like neighbours, and to about 0.03 electron. In our tests an imbalance of under 0.2 electron followed the gradient poorly. In a few test crystals an s electron was worth about −19 mm/s of shift, and a p electron +1.", "The remaining notes are on the crystal's structure and ground state.", "The ground state's bands, in r²SCAN+rVV10, touch or overlap only slightly, and that functional can close a real gap."]}, "run_times": {"this_property": ["r²SCAN+rVV10 single point with electric field gradients, 2 runs (8 atoms): 17 s (700 k-points) and 29 s (1,540 k-points) on 16 vCPUs (AMD EPYC).", "r²SCAN+rVV10 single point (8 atoms, 360 k-points): 15 s on 16 vCPUs (AMD EPYC).", "Together these used 16 vCPU-minutes."]}}